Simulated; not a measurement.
{"formula": "YSi2", "space_group": "P6/mmm", "property": "relaxed structure and ground state", "method": {"name": "RPBE", "program": "dft", "in_general": "The crystal is relaxed with density functional theory in a plane-wave PAW code, using RPBE, a GGA functional, with spin. DFT starts from a learned potential's guess (PET-MAD or PET-OMat) where that lies near the starting structure, and from the starting structure too where the guess goes far. A few collinear magnetic orders are tried wherever a moment survives, and the relaxation keeps the starting symmetry unless such an order lowers it. All this is at 0 K, for perfectly ordered crystals, without zero-point energy, spin–orbit coupling, a Hubbard U or long-range dispersion forces.", "caveats": ["The real crystal lacks some of its Si. This is the ideal structure, with none missing."]}, "values": {"volume_Å3_per_atom": 19.67, "density_g_per_cm3": 4.08, "formation_energy_eV_per_atom": -0.499, "band_gap_eV": 0.0, "magnetic_order": "none"}, "structure": {"cell": {"a": 4.13, "c": 3.994}, "sites": [["Y", "1a", 0, 0, 0], ["Si", "2d", "1/3", "2/3", 0.5]], "relaxed_in": "RPBE", "starting_structure": "a calculated one from the Materials Project", "before_relaxation": {"space_group": "P6/mmm", "cell": {"a": 4.075, "c": 3.99}, "sites": [["Y", "1a", 0, 0, 0], ["Si", "2d", "1/3", "2/3", 0.5]]}}, "notes_on_the_results": {"notes": ["Relaxed YSi₂: space group P6/mmm, 3 atoms in the primitive cell, 19.67 Å³ per atom, 4.08 g/cm³", "Neighbours: Y has 12 Si at 3.11 Å. Si has 3 Si at 2.38 Å and 6 Y at 3.11 Å. The shortest Y–Y distance is 3.99 Å.", "Formation energy: −0.499 eV per atom, from hcp Y (space group P6_3/mmc) and Si (space group Fd-3m).", "Magnetism: no moments. No lower state came from starting with parallel or opposed spins.", "Band gap (RPBE): none, so it is a metal. The density of states at the Fermi level, averaged over about 0.1 eV, is 0.68 per eV per atom."]}, "run_times": {"this_calculation": ["RPBE single point, 11 runs: from 3 s (3 atoms, 6×6×6 k-mesh, spin-polarised) to 5 s (6 atoms, 500 k-points, spin-polarised, light settings) on 4 vCPUs (AMD EPYC), summing to 37 s.", "RPBE relaxation, 2 runs (3 atoms): 5 s (810 k-points, 5 steps) and 9 s (4,352 k-points, 6 steps) on 4 vCPUs (AMD EPYC).", "RPBE single point with band energies (3 atoms, 10×10×10 k-mesh, bands at 288 k-points): 3 s on 4 vCPUs (AMD EPYC).", "Together these used 3.6 vCPU-minutes."]}}